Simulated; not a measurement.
{"formula": "BaNiGe3", "space_group": "Cmcm", "property": "Bader charges", "method": {"name": "r²SCAN, with Bader's analysis of the density", "program": "our DFT code", "known_error": "In our tests on over 100 crystals, our DFT code's and VASP's mean charges of an element differed by 0.01 e in the median, and by about 0.3 e at most, in perchlorates, where our DFT code's match a calculation with all the electrons."}, "notes": ["Sites are numbered by element in the order of the structure's list, and are given only where an element's atoms differ by 0.05 e or more.", "A Bader charge is not an oxidation state: in a salt it's usually smaller, and in an alloy it also counts how the atoms share the space.", "Our own script averages the atoms' charges, and gives any maximum of the density on a bond between two like atoms of a non-metal or metalloid to those atoms.", "Electrons between the atoms, as in an electride, count as an atom's unless the density has a maximum there."], "values": {"mean_charges_e": {"Ba": 1.23, "Ni": -0.39, "Ge": -0.28}, "charges_of_unlike_sites_e": {"Ge1": -0.38, "Ge2": -0.23}, "mean_basin_volumes_Å3": {"Ba": 24.1, "Ni": 15.7, "Ge": 20.9}}, "structure": {"cell": {"a": 6.402, "b": 10.009, "c": 6.392}, "sites": [["Ba", "4c", 0, 0.2347, 0.25], ["Ni", "4c", 0, 0.614, 0.25], ["Ge", "4c", 0, 0.861, 0.25], ["Ge", "8e", 0.2818, 0, 0]], "relaxed_in": "r²SCAN", "starting_structure": "a calculated one from the Alexandria database"}, "ground_state": {"method": "r²SCAN", "program": "our DFT code", "energy_above_hull_meV_per_atom": 43, "magnetic_order": "none"}, "run_times": {"this_property": ["Our DFT code, r²SCAN single point with Bader charges (10 atoms, 432 k-points): 39 s on 4 vCPUs (AMD EPYC)."]}}